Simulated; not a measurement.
{"formula": "Ca4MgAl3", "space_group": "Pbcm", "property": "relaxed structure and formation energy", "method": {"name": "r²SCAN", "program": "dft", "known_error": "On alloys and other crystals with few anions or none in our tests, it missed measured formation enthalpies by 0.05 eV per atom and volumes by 1.5% on average. Its competing phases and elements may have used one too. Put on one zero, their energies agreed within 0.13 meV per atom in nine of ten, but about one magnetic run in fifty ended in another state."}, "notes": ["A learned potential took the relaxation's first steps, and DFT finished it. No distortion of lower symmetry was looked for, except any that an order of spins or orbitals brings, so the crystal may be unstable against one.", "The hull is built from a list of measured and predicted phases of these elements, in the same method. Most of those were relaxed by a learned potential and then loosely by DFT, which in a few left the potential's cell as it was.", "The states at the Fermi level are averaged over about 0.1 eV.", "A label such as Ca1 counts that element's sites, in the structure's order.", "The formation energy is relative to fcc Ca, hcp Mg and fcc Al.", "Our list of phases has no other structure of this formula, so none was compared."], "values": {"formation_energy_eV_per_atom": -0.243, "energy_above_hull_meV_per_atom": 2, "cohesive_energy_eV_per_atom": 2.85, "band_gap_eV": 0.0, "states_at_fermi_level_per_eV_per_atom": 0.36, "unenhanced_sommerfeld_coefficient_mJ_per_K2_per_mol_of_atoms": 0.85, "density_g_per_cm3": 2.02, "volume_Å3_per_atom": 27.34, "magnetic_order": "none", "dimensions_of_bonding": 3, "is_polar": false, "nearest_neighbours_Å": {"Al–Al": 2.73, "Mg–Al": 2.82, "Ca–Al": 3.15}, "neighbours": {"Ca1": "6 Al at 3.15 to 3.52 Å, 6 Ca at 3.50 to 3.84 Å and 2 Mg at 3.79 Å", "Ca2": "6 Al at 3.29 to 3.42 Å, 5 Ca (1 at 3.43, 2 at 3.58 and 2 at 3.82 Å) and 2 Mg at 3.66 Å", "Ca3": "8 Al at 3.20 to 3.64 Å and 6 Ca at 3.43 to 3.84 Å", "Ca4": "4 Al (1 at 3.22, 1 at 3.29 and 2 at 3.38 Å), 5 Ca (1 at 3.50, 2 at 3.69 and 2 at 3.82 Å) and 4 Mg (2 at 3.57 and 2 at 3.61 Å)", "Mg": "2 Al at 2.82 Å, 2 Mg at 2.93 Å and 8 Ca at 3.57 to 3.79 Å [icosahedron]", "Al1": "4 Al (2 at 2.73 and 2 at 2.93 Å) and 8 Ca at 3.35 to 3.64 Å [icosahedron]", "Al2": "2 Mg at 2.82 Å (63° apart) and 8 Ca at 3.28 to 3.52 Å", "Al3": "2 Al at 2.73 Å (65° apart) and 8 Ca at 3.15 to 3.47 Å"}, "lowest_mixture_of_other_formulas": [{"formula": "Ca4Al5", "space_group": "P6_3/mmc", "share_of_atoms": 0.542, "formation_energy_eV_per_atom": -0.315, "structure_is_by_analogy": true}, {"formula": "Ca8Al3", "space_group": "P-1", "share_of_atoms": 0.27, "formation_energy_eV_per_atom": -0.185, "structure_is_from": "the Materials Project"}, {"formula": "CaMg2", "space_group": "P6_3/mmc", "share_of_atoms": 0.188, "formation_energy_eV_per_atom": -0.131, "structure_is_from": "the Materials Project"}], "energy_above_that_mixture_meV_per_atom": 2}, "structure": {"cell": {"a": 6.165, "b": 24.194, "c": 5.866}, "sites": [["Ca", "4d", 0.0823, 0.1428, 0.25], ["Ca", "4d", 0.2419, 0.8761, 0.25], ["Ca", "4d", 0.316, 0.29, 0.25], ["Ca", "4d", 0.4957, 0.5461, 0.25], ["Mg", "4a", 0, 0, 0], ["Al", "4c", 0.8324, 0.25, 0], ["Al", "4d", 0.256, 0.4246, 0.25], ["Al", "4d", 0.4103, 0.6777, 0.25]], "relaxed_in": "r²SCAN", "before_relaxation": {"source": "a calculated one from the Materials Project", "space_group": "Pbcm", "cell": {"a": 6.175, "b": 24.253, "c": 5.856}, "sites": [["Ca", "4d", 0.0802, 0.1426, 0.25], ["Ca", "4d", 0.2435, 0.8763, 0.25], ["Ca", "4d", 0.3139, 0.2899, 0.25], ["Ca", "4d", 0.4966, 0.5462, 0.25], ["Mg", "4a", 0, 0, 0], ["Al", "4c", 0.8309, 0.25, 0], ["Al", "4d", 0.2542, 0.4246, 0.25], ["Al", "4d", 0.4122, 0.6775, 0.25]]}}, "notes_on_the_results": {"notes": ["The relaxed crystal is itself among the listed phases, one from the Materials Project, and the Materials Project or the COD lists a sample in its space group.", "No lower state came from starting with parallel or opposed spins."]}, "run_times": {"relaxation_and_ground_state": ["The learned potential PET-MAD, first guess at the structure, which DFT may not use (32 atoms): 11 s on 4 vCPUs (Intel Xeon).", "r²SCAN single point, 13 runs: from 9 s (32 atoms, 40 k-points, light settings) to 64 s (32 atoms, 40 k-points, spin-polarised, light settings) on 16 vCPUs (AMD EPYC), summing to 8.1 min.", "r²SCAN relaxation (32 atoms, 50 k-points, 5 steps): 29 s on 16 vCPUs (AMD EPYC).", "r²SCAN single point with band energies (32 atoms, 50 k-points, bands at 81 k-points): 67 s on 16 vCPUs (Intel Xeon).", "Together these used 2.6 vCPU-hours."]}}